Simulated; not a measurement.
{"formula": "PdTeIBr", "space_group": "P-1", "property": "spin–orbit splittings at the band edges", "method": {"name": "r²SCAN with spin–orbit coupling", "program": "dft", "known_error": "In our tests on 11 semiconductors with no atom heavier than tellurium, r²SCAN's split-off energies were typically 5% under the measured ones (in Carrier and Wei, arXiv:cond-mat/0403409), while its gaps are usually too narrow, and its spin splittings have had only one test against measurement (Sakano et al., arXiv:1205.3005)."}, "notes": ["The bands, and so the gap, were made self-consistent with spin–orbit coupling, with no atom moved.", "The crystal has an inversion, which with time reversal keeps every level twofold, so no band's spins are split.", "Coordinates of k are in the reciprocal axes of the conventional cell."], "caution": "Some of these results are doubtful; see the notes after them.", "values": {"r²SCAN_gap_without_the_coupling_eV": 0.49, "r²SCAN_gap_with_the_coupling_eV": 0.43, "valence_top_at": "Γ", "conduction_bottom_at": "near k = (−0.46, 0.04, 0.08)", "valence_spin_splitting_meV": 0, "valence_spin_splitting_coefficient_α_eV_Å": 0, "conduction_spin_splitting_meV": 0, "conduction_spin_splitting_coefficient_α_eV_Å": 0}, "structure": {"cell": {"a": 4.112, "b": 6.991, "c": 8.647, "alpha": 69.56, "beta": 84.43, "gamma": 86.17}, "sites": [["Pd", "2i", 0.2455, 0.2534, 0.488], ["Te", "2i", 0.3084, 0.989, 0.3373], ["I", "2i", 0.1848, 0.4699, 0.7005], ["Br", "2i", 0.3012, 0.8062, 0.9242]], "relaxed_in": "r²SCAN+rVV10", "starting_structure": "a calculated one, made by putting other elements into a structure from the Materials Project or the Crystallography Open Database and relaxing it with the learned potential PET-OMat"}, "ground_state": {"method": "r²SCAN+rVV10", "program": "dft", "energy_above_hull_meV_per_atom": 7, "magnetic_order": "none"}, "notes_on_the_results": {"notes": ["In so narrow a gap the coupling may have inverted the bands, which this calculation doesn't check.", "Without the coupling, neither edge is a threefold level that lies clear of the other bands, so no split-off energy is given.", "The remaining notes are on the crystal's structure and ground state.", "In r²SCAN+rVV10, a gap as narrow as this crystal's is often half the real one, or less."]}, "run_times": {"this_property": ["r²SCAN single point (8 atoms, 48 k-points): 9 s on 4 vCPUs (AMD EPYC).", "r²SCAN single point (8 atoms, 180 k-points): 9 s on 16 vCPUs (AMD EPYC).", "r²SCAN single point with band energies, 3 runs (8 atoms, 112 k-points): from 9 s (bands at 76 k-points) to 13 s (bands at 323 k-points) on 16 vCPUs, summing to 31 s.", "r²SCAN+SOC single point with band energies (8 atoms, 72 k-points, with a search for the band edges over many further k-points): 17 s on 16 vCPUs (AMD EPYC).", "Together these used 16 vCPU-minutes."]}}